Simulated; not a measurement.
{"formula": "In2SbP", "space_group": "P-4m2", "property": "relaxed structure and formation energy", "method": {"name": "r²SCAN+rVV10", "program": "dft", "known_error": "On compounds with a large volume per atom in our tests, it missed measured formation enthalpies by 0.06 eV per atom and volumes by 1.7% on average. Its competing phases and elements may have used one too. Put on one zero, their energies agreed within 0.13 meV per atom in nine of ten, but about one magnetic run in fifty ended in another state."}, "notes": ["A learned potential took the relaxation's first steps, and DFT finished it. No distortion of lower symmetry was looked for, except any that an order of spins or orbitals brings, so the crystal may be unstable against one.", "The values with spin–orbit coupling rest on a further run, with no atom moved. All the others leave it out.", "The hull is built from a list of measured and predicted phases of these elements, in the same method. Most of those were relaxed by a learned potential and then loosely by DFT, which in a few left the potential's cell as it was.", "The formation energy is relative to fcc In, rhombohedral Sb and black P (measured enthalpies usually start from red P or else from white P, which lies higher).", "Our list of phases has no other structure of this formula, so none was compared."], "caution": "Some of these results are doubtful; see the notes after them.", "values": {"formation_energy_eV_per_atom": -0.226, "energy_above_hull_meV_per_atom": 51, "cohesive_energy_eV_per_atom": 3.13, "band_gap_eV": 0.1, "gap_is_direct": true, "least_direct_gap_eV": 0.1, "density_g_per_cm3": 5.32, "volume_Å3_per_atom": 29.83, "magnetic_order": "none", "formation_energy_with_spin_orbit_eV_per_atom": -0.228, "band_gap_with_spin_orbit_eV": 0.0, "dimensions_of_bonding": 3, "is_polar": false, "nearest_neighbours_Å": {"In–P": 2.6, "In–Sb": 2.78}, "neighbours": {"In": "2 P at 2.60 Å and 2 Sb at 2.78 Å [InP₂Sb₂ tetrahedron, angles 104 to 115°]", "Sb": "4 In at 2.78 Å [tetrahedron, angles 104 to 112°]", "P": "4 In at 2.60 Å [PIn₄ tetrahedron, angles 107 to 115°]"}, "lowest_mixture_of_other_formulas": [{"formula": "InP", "space_group": "F-43m", "share_of_atoms": 0.5, "formation_energy_eV_per_atom": -0.353, "structure_is_from": "the Materials Project"}, {"formula": "InSb", "space_group": "F-43m", "share_of_atoms": 0.5, "formation_energy_eV_per_atom": -0.201, "structure_is_from": "the Materials Project"}], "energy_above_that_mixture_meV_per_atom": 51}, "structure": {"cell": {"a": 4.38, "c": 6.221}, "sites": [["In", "2g", 0, 0.5, 0.2748], ["Sb", "1a", 0, 0, 0], ["P", "1c", 0.5, 0.5, 0.5]], "relaxed_in": "r²SCAN+rVV10", "before_relaxation": {"source": "a calculated one from the Open Quantum Materials Database", "space_group": "P-4m2", "cell": {"a": 4.447, "c": 6.307}, "sites": [["In", "2g", 0, 0.5, 0.2754], ["Sb", "1a", 0, 0, 0], ["P", "1c", 0.5, 0.5, 0.5]]}}, "notes_on_the_results": {"notes": ["With a gap as narrow as this crystal's, r²SCAN+rVV10 can put the wrong valley lowest, as it does in Ge.", "No moments survive from a start with parallel spins.", "The band gap is direct, at Γ.", "With spin–orbit coupling it has no gap, as the valence and conduction bands touch.", "In r²SCAN+rVV10, a gap as narrow as this crystal's is often half the real one, or less."]}, "run_times": {"relaxation_and_ground_state": ["The learned potential PET-MAD, first guess at the structure, which DFT may not use (4 atoms): 11 s on 4 vCPUs (AMD EPYC).", "r²SCAN+rVV10 single point, 4 runs (4 atoms): from 6 s (216 k-points) to 12 s (256 k-points, spin-polarised, light settings) on 4 vCPUs (AMD EPYC), summing to 34 s.", "r²SCAN+rVV10 relaxation (4 atoms, 288 k-points, 5 steps): 14 s on 4 vCPUs (AMD EPYC).", "r²SCAN+rVV10 relaxation (4 atoms, 1,694 k-points, 2 steps): 11 s on 16 vCPUs (AMD EPYC).", "r²SCAN+rVV10 single point with band energies, 3 runs (4 atoms, 392 k-points): from 7 s (bands at 3 k-points) to 18 s (bands at 186 k-points) on 4 vCPUs (AMD EPYC), summing to 34 s.", "r²SCAN+rVV10+SOC single point with band energies (4 atoms, 216 k-points, bands at 11 k-points): 19 s on 4 vCPUs (AMD EPYC).", "r²SCAN+rVV10+SOC single point with band energies (4 atoms, 216 k-points, with a search for the band edges over many further k-points): 20 s on 16 vCPUs (AMD EPYC).", "Together these used 16 vCPU-minutes."]}}